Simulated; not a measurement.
{"formula": "NiTeO4", "space_group": "P2_1/c", "property": "electronic permittivity and Born charges", "method": {"name": "HSE06 perturbation theory, with the ions held, on the structure from r²SCAN+U (U = 2.4 eV on Ni), in its magnetic order", "program": "dft", "known_error": "In our tests of HSE06 on 15 magnetic insulators, beside four in which it gave no value or didn't finish, the electronic permittivity was typically 6% from the measured one, and no crystal's mean error was much over 10%, except in two compounds of Eu, whose values were 20 and 51% too high."}, "notes": ["The indices and the reflectance, at normal incidence, hold well below the gap and above the vibrations, and the polarisability is by Clausius and Mossotti's relation. A single permittivity is a mean over directions, and the single index and the reflectance follow from the mean electronic permittivity. The principal indices are listed lowest first, and the birefringence is their spread.", "Tensors have x along a and y in the plane of a and b, and a Born tensor is that of the atom at its site's listed position, with a row for each direction of the field. An element's sites are numbered in the structure's order.", "The structure's stability wasn't tested in HSE06.", "The values leave out spin–orbit coupling.", "The remaining notes are on the crystal's structure and ground state.", "In our tests on oxides of divalent Mn or Ni, the gap in r²SCAN with a U was mostly too narrow, by up to 1.8 eV.", "r²SCAN+U can choose the wrong magnetic order, or give one to a crystal that really has none."], "caution": "Some of these results are doubtful; see the notes after them.", "values": {"electronic_permittivity": 4.3, "refractive_index": 2.07, "principal_refractive_indices": [2.037, 2.053, 2.127], "birefringence": 0.09, "reflectance_below_the_gap": 0.122, "electronic_polarisability_Å3_per_formula_unit": 8.26, "electronic_permittivity_tensor": [[4.22, 0, 0.15], [0, 4.22, 0], [0.15, 0, 4.45]], "born_charges_e": [{"site": "Ni", "mean": 2.21, "tensor": [[2.4, 0.52, 0.42], [0.4, 2.04, -0.41], [0.32, -0.06, 2.2]]}, {"site": "Te", "mean": 5.5, "tensor": [[4.65, 0.33, -0.71], [1.19, 5.67, 0.27], [-0.66, -0.45, 6.18]]}, {"site": "O1", "mean": -1.71, "tensor": [[-1.71, 0.39, -0.15], [0.34, -1.65, -0.2], [-0.06, -0.24, -1.77]]}, {"site": "O2", "mean": -2.15, "tensor": [[-1.82, -0.69, 0.3], [-0.66, -2.21, 0.92], [0.22, 0.79, -2.42]]}]}, "structure": {"cell": {"a": 5.547, "b": 4.662, "c": 5.568, "beta": 113.33}, "sites": [["Ni", "2a", 0, 0, 0], ["Te", "2d", 0.5, 0, 0.5], ["O", "4e", 0.1748, 0.1823, 0.3617], ["O", "4e", 0.3518, 0.7187, 0.6706]], "relaxed_in": "r²SCAN+U (U = 2.4 eV on Ni)", "starting_structure": "a calculated one from the Materials Project"}, "ground_state": {"method": "r²SCAN+U", "program": "dft", "energy_above_hull_meV_per_atom": 0, "magnetic_order": "antiferromagnetic"}, "notes_on_the_results": {"notes": ["The field's k-mesh was a little too coarse. So HSE06's response is corrected by half of the change that PBEsol+U shows from that mesh to a converged one, since HSE06's electronic permittivity changed by about that share in our tests. Uncorrected, the mean electronic permittivity is 4.24."]}, "run_times": {"this_property": ["HSE06 single point (24 atoms, 18 k-points, spin-polarised): 20 s on 16 vCPUs (AMD EPYC).", "HSE06 DFPT permittivity and Born charges with their ground state (24 atoms, 18 k-points, spin-polarised): 26 min on 32 vCPUs (Intel Xeon).", "PBEsol+U single point, 2 runs (24 atoms, spin-polarised): 18 s (32 k-points) and 47 s (150 k-points) on 4 vCPUs (Intel Xeon).", "PBEsol+U single point with band energies, 2 runs (24 atoms, 150 k-points, spin-polarised): 31 s (bands at 5 k-points) and 80 s (bands at 84 k-points) on 4 vCPUs.", "PBEsol+U DFPT permittivity and Born charges with their ground state (24 atoms, 18 k-points, spin-polarised): 3.9 min on 4 vCPUs (AMD EPYC 9R45).", "PBEsol+U DFPT permittivity and Born charges with their ground state (24 atoms, 105 k-points, 192-point k-mesh for the field's response in a reduced basis, spin-polarised): 3.6 min on one H100 GPU.", "Together these used 14 vCPU-hours and 3.6 min of an H100."]}}